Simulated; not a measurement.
{"formula": "C18H16", "space_group": "P2_1/c", "property": "orbital make-up of the electronic states", "method": {"name": "r²SCAN+rVV10, with Löwdin's projections of the states", "program": "our DFT code", "known_error": "In our tests on 61 crystals, our DFT code and VASP agreed within 0.05 eV on a centre and 1 point on a share nine times in ten, but another choice of orbitals often changes a share by 10 to 60% of itself, and typically moves a centre by 0.1 eV, or by 0.3 for an early metal's d and 0.7 for a metal's p."}, "notes": ["Our DFT code projects the states on free atoms' orbitals, made orthogonal by Löwdin's method, and our own script averages over energy, so counts and shares are approximate.", "A shell's centre is the mean energy of the middle 80% of its filled states, over all its element's atoms, and its marks are the means around their 10% and 90% points. Its count includes its share of the bonds, so a formally empty shell has one too.", "Energies are from the valence-band top, and states are counted down to −12 eV, or −17 for C 2p. A shell may have gaps between its marks, so its centre is a mean and needn't be a level. Weight in a distant band can pull a mark far out, and the centre too.", "The shares of the highest filled and the lowest empty state are means over any states that are degenerate with them. Those within 0.3 eV can differ, since a flatter band nearby can outweigh that state.", "The rest of the states lies in shells that aren't named, such as most elements' outer s, or in no orbital, as between the atoms."], "caution": "The crystal's structure or ground state is in some doubt; see the notes after the results.", "structure": {"cell": {"a": 14.135, "b": 7.121, "c": 6.183, "beta": 95.5}, "sites": [["C", "4e", 0.0138, 0.0214, 0.1056], ["C", "4e", 0.104, 0.5276, 0.7138], ["C", "4e", 0.132, 0.0231, 0.4216], ["C", "4e", 0.2258, -0.0003, 0.5347], ["C", "4e", 0.2451, 0.0794, 0.7423], ["C", "4e", 0.3009, 0.5892, 0.9411], ["C", "4e", 0.3362, 0.0791, 0.8485], ["C", "4e", 0.3915, 0.5908, 0.0482], ["C", "4e", 0.4101, 0.504, 0.2499], ["H", "4e", 0.0345, 0.6018, 0.3029], ["H", "4e", 0.0815, 0.1008, 0.5097], ["H", "4e", 0.1523, 0.604, 0.6187], ["H", "4e", 0.1876, 0.1469, 0.817], ["H", "4e", 0.2888, 0.6554, 0.783], ["H", "4e", 0.3491, 0.1451, 1.0068], ["H", "4e", 0.4486, 0.6589, 0.9733], ["H", "4e", 0.4821, 0.5027, 0.3283]], "relaxed_in": "r²SCAN+rVV10", "starting_structure": "a measured one from the Crystallography Open Database"}, "values": {"filled_shells": {"C 2p": {"electrons_per_atom": 3.1, "centre_eV": -5.68, "lower_mark_eV": -11.7, "upper_mark_eV": -1.7}, "H 1s": {"electrons_per_atom": 0.7, "centre_eV": -6.3, "lower_mark_eV": -10.2, "upper_mark_eV": -3.6}}, "shares_within_0.3_eV_of_the_valence_band_top_percent": {"C 2p": 99, "the rest": 1}, "shares_within_0.3_eV_of_the_conduction_band_bottom_percent": {"C 2p": 97, "the rest": 3}, "shares_of_the_highest_filled_state_percent": {"C 2p": 99, "the rest": 1}, "shares_of_the_lowest_empty_state_percent": {"C 2p": 96, "H 1s": 1, "the rest": 3}}, "ground_state": {"method": "r²SCAN+rVV10", "program": "our DFT code", "energy_above_hull_meV_per_atom": 165, "magnetic_order": "none"}, "notes_on_the_results": {"notes": ["The remaining notes are on the crystal's structure and ground state.", "In our tests on crystals of molecules, so narrow a gap in r²SCAN+rVV10 was typically 25 to 40% narrower than HSE06's, which may itself be too narrow."]}, "run_times": {"this_property": ["Our DFT code, r²SCAN+rVV10 single point with density of states (68 atoms, 48 k-points, 288-point k-mesh for the density of states): 2.4 min on 16 vCPUs (Intel Xeon)."]}}